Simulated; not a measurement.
{"formula": "Ba2AgAu3", "space_group": "Fmmm", "property": "Bader charges", "method": {"name": "r²SCAN, with Bader's analysis of the density", "program": "our DFT code", "known_error": "In our tests on over 100 crystals, our DFT code's and VASP's mean charges of an element differed by 0.01 e in the median, and by about 0.3 e at most, in perchlorates, where our DFT code's match a calculation with all the electrons."}, "notes": ["A Bader charge is not an oxidation state: in a salt it's usually smaller, and in an alloy it also counts how the atoms share the space.", "Our own script averages the atoms' charges, and gives any maximum of the density on a bond between two like atoms of a non-metal or metalloid to those atoms.", "Electrons between the atoms, as in an electride, count as an atom's unless the density has a maximum there.", "The values leave out spin–orbit coupling."], "structure": {"cell": {"a": 8.461, "b": 9.674, "c": 16.782}, "sites": [["Ba", "8f", 0.25, 0.25, 0.25], ["Ba", "8g", 0.2474, 0, 0], ["Ag", "8i", 0, 0, 0.3334], ["Au", "8i", 0, 0, 0.1683], ["Au", "16m", 0, 0.2473, 0.4162]], "relaxed_in": "r²SCAN", "starting_structure": "a calculated one from the Alexandria database"}, "values": {"mean_charges_e": {"Ba": 1.35, "Ag": -0.37, "Au": -0.78}, "mean_basin_volumes_Å3": {"Ba": 26.9, "Ag": 26.3, "Au": 30.6}}, "ground_state": {"method": "r²SCAN", "program": "our DFT code", "energy_above_hull_meV_per_atom": 0, "magnetic_order": "none"}, "run_times": {"this_property": ["Our DFT code, r²SCAN single point with Bader charges (12 atoms, 252 k-points): 19 s on 16 vCPUs (AMD EPYC)."]}}